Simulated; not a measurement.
{"formula": "Al2O3", "space_group": "R-3c", "property": "electric field gradients and quadrupole couplings", "method": {"name": "r²SCAN", "program": "dft", "known_error": "In our tests on 74 crystals, 83 quadrupole couplings of various elements lay typically 10% from the measured ones, and within 25% four times in five, though small ones can be far off."}, "notes": ["The gradients are for atoms at rest. Vzz is the tensor's principal value of largest size. A coupling is the size of eQVzz/h, for the isotope's tabulated quadrupole moment Q (Stone, IAEA, INDC(NDS)-0833, 2021).", "The remaining notes are on the crystal's structure and ground state.", "The gap in r²SCAN is typically 20 to 30% too narrow, by our tests."], "structure": {"cell": {"a": 4.759, "c": 12.995}, "sites": [["Al", "12c", 0, 0, 0.1481], ["O", "18e", 0.3064, 0, 0.25]], "relaxed_in": "r²SCAN", "starting_structure": "a measured one from the Crystallography Open Database"}, "values": {"sites": {"Al": {"Vzz_1e21_V_per_m2": 0.54, "asymmetry": 0.0, "Vzz_axis": "along c", "isotope": "27Al", "quadrupole_coupling_size_MHz": 1.92, "highest_NQR_line_MHz": 0.576}, "O": {"Vzz_1e21_V_per_m2": -3.87, "asymmetry": 0.51, "isotope": "17O", "quadrupole_coupling_size_MHz": 2.39, "highest_NQR_line_MHz": 0.686}}}, "measured": ["The measured quadrupole coupling of its Al atoms is 2.4 MHz, for ²⁷Al, by nuclear magnetic resonance, on a single crystal (quoted by Bräuniger, Molecules, 2024)."], "ground_state": {"method": "r²SCAN", "program": "dft", "energy_above_hull_meV_per_atom": 0, "magnetic_order": "none"}, "notes_on_the_results": {"notes": ["By Löwdin's projections, Al's p orbital along the axis of Vzz holds 0.40 electrons, and the two across it 0.41 each on average. These counts move charge from anions to cations, so they compare only between sites with like neighbours, and to about 0.03 electron. So small an imbalance says little about the gradient."]}, "run_times": {"this_property": ["r²SCAN single point with electric field gradients (10 atoms, 448 k-points): 5 s on 4 vCPUs (Intel Xeon).", "r²SCAN single point (10 atoms, 448 k-points): 8 s on 4 vCPUs (Intel Xeon).", "Together these used 52 vCPU-seconds."]}}